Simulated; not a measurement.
{"formula": "BSb", "space_group": "F-43m", "property": "relaxed structure and ground state", "method": {"name": "rev-vdW-DF2", "program": "VASP 6.6.1", "in_general": "The crystal is relaxed with density functional theory in VASP, a plane-wave PAW code, using rev-vdW-DF2, a nonlocal van der Waals functional, with spin. DFT starts from a learned potential's guess (PET-MAD or PET-OMat) where that lies near the starting structure, and from the starting structure too where the guess goes far. A few collinear magnetic orders are tried wherever a moment survives, and the relaxation keeps the starting symmetry unless such an order lowers it. All this is at 0 K, for perfectly ordered crystals, without zero-point energy, spin–orbit coupling or a Hubbard U. VASP gives the energies, forces and stresses, and our own optimiser moves the atoms and the cell, with the stress corrected for the finite cutoff."}, "values": {"volume_Å3_per_atom": 18.17, "density_g_per_cm3": 6.06, "formation_energy_eV_per_atom": 0.374, "band_gap_eV": 0.76, "least_direct_gap_eV": 2.5, "magnetic_order": "none"}, "structure": {"cell": {"a": 5.258}, "sites": [["B", "4a", 0, 0, 0], ["Sb", "4c", 0.25, 0.25, 0.25]], "relaxed_in": "rev-vdW-DF2", "starting_structure": "a calculated one from the Materials Project", "before_relaxation": {"space_group": "F-43m", "cell": {"a": 5.282}, "sites": [["B", "4a", 0, 0, 0], ["Sb", "4c", 0.25, 0.25, 0.25]]}}, "notes_on_the_results": {"notes": ["Relaxed BSb: space group F-43m, 2 atoms in the primitive cell, 18.17 Å³ per atom, 6.06 g/cm³", "Neighbours: B has 4 Sb at 2.28 Å. Sb has 4 B at 2.28 Å [SbB₄ tetrahedron]. The shortest Sb–Sb distance is 3.72 Å.", "Formation energy: 0.374 eV per atom, from α-rhombohedral B (space group R-3m) and rhombohedral Sb (space group R-3m).", "Magnetism: no moments survive from a start with parallel spins.", "Band gap (rev-vdW-DF2): 0.76 eV, indirect, from Γ to a point near k = (0.9, 0, 0). The least direct gap is 2.50 eV, at Γ. Here k is in the reciprocal axes of the conventional cell."]}, "run_times": {"this_calculation": ["The learned potential PET-MAD, first guess at the structure, which DFT may not use (2 atoms): 13 s on 4 vCPUs (AMD EPYC).", "VASP, rev-vdW-DF2 single point, 2 runs (2 atoms): 10 s (8×8×8 k-mesh) and 16 s (5×5×5 k-mesh, spin-polarised, light settings) on 16 vCPUs.", "The learned potential PET-OMat, finite-difference Hessian to precondition DFT's relaxation (2 atoms): 14 s on 4 vCPUs (AMD EPYC).", "VASP, rev-vdW-DF2 relaxation (2 atoms, 7×7×7 k-mesh, 3 steps): 31 s on 16 vCPUs (AMD EPYC).", "VASP, rev-vdW-DF2 single point with band energies (2 atoms, 8×8×8 k-mesh, bands at 116 k-points): 22 s on 16 vCPUs (AMD EPYC).", "Together these used 23 vCPU-minutes."]}}